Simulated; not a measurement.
{"formula": "Ti3O5", "space_group": "C2/c", "property": "quasiparticle band gap", "method": {"name": "G₀W₀ from HSE06, without phonons or spin–orbit coupling, but for the values that name the coupling", "program": "VASP 6.6.1", "known_error": "In our tests on 15 magnetic insulators of 3d metals, G₀W₀ from HSE06 was within 0.45 eV of the measured gap, mostly an optical one, in five of divalent manganese, and 0.8 to 1.8 eV too wide in the others, but in one more, which r²SCAN leaves nearly without a gap, it was 1.1 eV too narrow."}, "notes": ["The d orbitals of Ti are filled as in the ground state, but neither HSE06 nor G₀W₀ has a U.", "HSE06 can hold up moments and open a false gap in a compound that is really a metal, as many with one d electron or a mixed valence are.", "VASP gives the quasiparticle levels, in the ground state's magnetic order, and our own scripts extrapolate them in k-points and basis and interpolate them between k-points.", "Coordinates of k are in the reciprocal axes of the conventional cell.", "The remaining notes are on the crystal's structure and ground state.", "A real form can lie above another if it is made at high pressure or temperature. DFT can also misrank two forms, as r²SCAN puts rutile above anatase, and hcp Co above bcc.", "r²SCAN+U can choose the wrong magnetic order, or give one to a crystal that really has none.", "A U can give moments to a compound with one d electron that really has none, as it does the metal SrVO₃, and VO₂, whose ions really pair."], "caution": "Some of these results are doubtful; see the notes after them.", "structure": {"cell": {"a": 10.406, "b": 5.056, "c": 7.191, "beta": 112.79}, "sites": [["Ti", "4a", 0, 0, 0], ["Ti", "8f", 0.1324, 0.4899, 0.227], ["O", "4e", 0, 0.1877, 0.25], ["O", "8f", 0.0744, 0.3348, 0.942], ["O", "8f", 0.1849, 0.1469, 0.6538]], "relaxed_in": "r²SCAN+U (U = 1.4 eV on Ti)", "starting_structure": "a measured one from the Crystallography Open Database"}, "values": {"band_gap_eV": 0.77, "gap_type": "direct", "valence_top_at": "zone-boundary point k = (1, 0, 0)", "conduction_bottom_at": "zone-boundary point k = (1, 0, 0)", "least_direct_gap_eV": 0.77, "numerical_error_eV": 0.13, "band_gap_with_spin_orbit_eV": 0.76, "band_gap_in_HSE06_eV": 0.82, "distance_between_the_two_spins'_valence_tops_eV": 4.17, "distance_between_the_two_spins'_conduction_bottoms_eV": 0.07, "quasiparticle_weight_at_valence_top": 0.69, "quasiparticle_weight_at_conduction_bottom": 0.71}, "measured": ["Measured on Ti3O5 (C2/m): band gap 0.14 eV.", "Measured on Ti3O5 (C2/m): band gap 0.3 eV (single crystal, 295 K, onset of optical conductivity from polarized reflectivity)."], "ground_state": {"method": "r²SCAN+U", "program": "our DFT code", "energy_above_hull_meV_per_atom": 14, "band_gap_eV": 0.1, "magnetic_order": "ferromagnetic", "kind_of_order_is_decided_in_this_method": false}, "notes_on_the_results": {"notes": ["Both edges belong to the majority spin.", "The valence top of the majority spin lies 4.17 eV above the other spin's, and the conduction bottom of the majority spin lies 0.07 eV below the other spin's. So either spin may have the conduction bottom, whichever is named here. The two bottoms lie 0.31 eV apart in r²SCAN+U and 0.12 eV apart in HSE06.", "By their charge within the atoms' spheres, the states at the top are 72% Ti d and 16% O p, and those at the bottom 78% Ti d. In these runs HSE06's own gap is 0.82 eV. The electrons' permittivity ε∞, in the RPA on HSE06's orbitals, is 5.6 on the finest mesh. The quasiparticles' weights Z are 0.69 at the top and 0.71 at the bottom.", "Convergence: meshes of 8 and 12 k-points, with the screening and the empty bands cut off at 100 eV, put the two edge states 0.73 eV apart. Extrapolating the mesh changes that by −0.02 eV, and extrapolating the basis by +0.05 eV. These steps are numerical, and only their sum is G₀W₀'s gap. The basis's effect was found by G₀W₀ from r²SCAN+U on a coarse mesh, with cutoffs of up to 330 eV, and carried to these states by a fit on their orbitals. The gap's numerical error is about ±0.13 eV, mostly from the basis. The error of the conduction bottoms' distance is about ±0.13 eV.", "With spin–orbit coupling and the spins along c, the gap is 0.76 eV and the two spins' conduction bottoms lie 0.07 eV apart. The shifts are those of like states in PBEsol+U, at the edges' k-points and others near them in energy. They are found in a fixed potential, so any reordering of the d orbitals is left out. Self-consistent r²SCAN+U was tried first, but didn't finish, or didn't reach this state or find its like levels.", "The remaining notes are on the crystal's structure and ground state.", "The crystal lies 14 meV per atom above another structure of this formula, one from our own calculations in space group Cmc2_1.", "The magnetic order is undecided, since the lowest states are too close to rank with confidence."]}, "run_times": {"this_property": ["Our DFT code, r²SCAN+U single point with band energies (16 atoms, 480 k-points, bands at 4 k-points, spin-polarised): 18 s on 16 vCPUs (AMD EPYC)."]}}